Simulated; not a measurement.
{"formula": "RhPd2Cu5", "space_group": "I4/mmm", "property": "magnetic ground state among collinear orders", "method": {"name": "r²SCAN", "program": "dft", "known_error": "On metals with no moment on V to Ni or in an f shell in our tests, it told rightly whether a magnet has a net moment or is an antiferromagnet in 4 of 7, gave moments to 7 of 18 that have no magnetic order, and made weak magnets' moments several times too large. Its competing phases and elements may have used any of our builds. Put on one zero, their energies agreed within 0.13 meV per atom in nine of ten, but about one magnetic run in fifty ended in another state."}, "notes": ["The moments are spins alone, and a site's is that within a sphere whose radius is about 0.4 of its atom's shortest bond."], "caution": "Some of these results are doubtful; see the notes after them.", "values": {"magnetic_order": "ferromagnetic", "kind_of_order_is_decided_in_this_method": false, "net_moment_μB_per_formula_unit": 0.38, "magnetisation_T": 0.044, "site_moments_μB": {"Rh": 0.26}, "spin_polarisation_at_fermi_level_percent": -32, "list_of_orders": [{"order": "parallel spins", "energy_meV_per_magnetic_atom": 0}, {"order": "no moments", "energy_meV_per_magnetic_atom": 4.0}]}, "structure": {"cell": {"a": 4.187, "c": 11.603}, "sites": [["Rh", "2a", 0, 0, 0], ["Pd", "4e", 0, 0, 0.25], ["Cu", "2b", 0, 0, 0.5], ["Cu", "8g", 0, 0.5, 0.1192]], "relaxed_in": "r²SCAN", "starting_structure": "a calculated one from the Alexandria database"}, "ground_state": {"method": "r²SCAN", "program": "dft", "energy_above_hull_meV_per_atom": 61}, "notes_on_the_results": {"notes": ["By their coarse meshes of k-points, the list's energies can be several meV off.", "The polarisation is averaged over about 0.1 eV, and is negative since it favours the minority spin.", "The crystal's relaxation moved far from the starting structure.", "The magnetic order is undecided, since the lowest states are too close to rank with confidence. One of them has no moments, and the values are for another. DFT often gives a metal weak moments that the real one lacks, so this one's may not be real.", "No state is clearly lower than this one, of those found from nine collinear starts. The list's distances and energies, per Rh, are from rougher runs with fewer k-points, on the structure relaxed from parallel spins. With the two compared states relaxed and with the full k-points, the best other state lies 3.8 meV per Rh higher. One rougher run, whose opposed spins are slight within the atomic spheres, ended 2.7 meV per Rh above parallel spins, and isn't counted among the other states."]}}